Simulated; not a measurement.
{"formula": "SrGa2Al2O7", "space_group": "C2/c", "property": "random alloy", "of": {"alloy": "Sr(Ga1-xAlx)4O7", "x": 0.5}, "method": {"name": "r²SCAN on a special quasirandom cell of 120 atoms, at 0 K and without the entropy of mixing; the gap is HSE06's without spin–orbit coupling, self-consistent on one k-point, plus what a dense mesh adds in the end members, and with degenerate band edges averaged", "program": "The DFT code, and icet 4.0 for the arrangement", "known_error": "In our tests on crystals other than halides to which it gave 4 to 6 eV, HSE06 missed 14 measured band gaps by 0.4 eV on average, nearly always too narrow, and 28 edges of absorption by as much, either way; in 15 alloys, mostly of tetrahedral semiconductors, its bowing was 0.2 eV off on average."}, "notes": ["The distances are means over each shared site's 4 nearest atoms.", "Ga is spread evenly over 2 kinds of site, though real atoms may prefer one.", "The formation energy is relative to fcc Sr (ferromagnetic in r²SCAN, unlike the real metal; the moments lower that metal by about 8 meV per Sr atom), fcc Al, α-Ga and O₂ molecules."], "caution": "Some of these results are doubtful; see the notes after them.", "values": {"band_gap_eV": 4.9, "band_gap_with_spin_orbit_eV": 4.9, "gap_type": null, "valence_top_at": "Γ", "conduction_bottom_at": "Γ", "bowing_at_this_x_eV": 0.22, "end_members_gaps_in_this_structure_eV": {"SrGa4O7": 4.36, "SrAl4O7": 5.55}, "mixing_energy_meV_per_atom": 3.0, "interaction_parameter_eV_per_shared_site": 0.036, "formation_energy_eV_per_atom": -2.807, "density_g_per_cm3": 3.98, "volume_Å3_per_atom": 13.65, "volume_above_vegards_law_percent": 0.0, "mean_nearest_neighbour_distances_Å": {"Ga–O": 1.84, "Al–O": 1.77}}, "structure": {"cell": {"a": 13.272, "b": 9.124, "c": 5.63, "beta": 105.99}, "sites": [["Sr", "4e", 0, 0.1882, 0.25], [{"Ga": 0.5, "Al": 0.5}, "8f", 0.1205, 0.4399, 0.7626], [{"Ga": 0.5, "Al": 0.5}, "8f", 0.1684, 0.0875, 0.7955], ["O", "4e", 0, 0.4702, 0.25], ["O", "8f", 0.1177, 0.0418, 0.0491], ["O", "8f", 0.1227, 0.2584, 0.6584], ["O", "8f", 0.1896, 0.4414, 0.0959]], "relaxed_in": "r²SCAN", "starting_structure": "one between the relaxed SrGa4O7 and SrAl4O7, both begun in the structure of SrGa4O7, which is a measured one from the Crystallography Open Database"}, "ground_state": {"method": "r²SCAN", "program": "dft", "energy_above_hull_meV_per_atom": 24}, "notes_on_the_results": {"notes": ["The direct and indirect gaps are too close to tell which is the smaller.", "Among measured and predicted phases the hull is of SrGa3Al9O19 (P6_3/mmc), SrGa2O4 (P2_1/c) and Sr2Al6O11 (Pnnm), and lies 21 meV per atom below the end members in this structure, from which the mixing energy is taken.", "The structure is the supercell's average, in SrGa4O7's symmetry, and the atoms lie up to 0.12 Å from its sites. A learned potential took the relaxation's first steps, and DFT finished it."]}, "run_times": {"this_property": ["r²SCAN single point, 2 runs (24 atoms): 22 s (135 k-points) and 49 s (32 k-points, spin-polarised) on 4 vCPUs (AMD EPYC).", "r²SCAN relaxation (24 atoms, 32 k-points, 4 steps): 25 s on 4 vCPUs (Intel Xeon 6975P-C).", "r²SCAN single point with band energies, 2 runs (24 atoms, 32 k-points): 12 s (bands at 13 k-points) and 27 s (bands at 62 k-points) on 4 vCPUs (AMD EPYC).", "The learned potential PET-MAD, first guess at the structure, which DFT may not use (24 atoms): 15 s on 4 vCPUs (AMD EPYC).", "r²SCAN single point, 3 runs (24 atoms): from 13 s (40 k-points) to 23 s (32 k-points, spin-polarised) on 4 vCPUs (AMD EPYC), summing to 54 s.", "r²SCAN single point (24 atoms, 135 k-points): 14 s on 16 vCPUs (AMD EPYC).", "r²SCAN relaxation, 2 runs: 10 s (24 atoms, 32 k-points, 5 steps) and 64 s (120 atoms, 2×2×2 k-mesh, 4 steps) on 16 vCPUs (AMD EPYC).", "r²SCAN single point with band energies, 2 runs: 11 s (24 atoms, 32 k-points, bands at 78 k-points) and 24 s (120 atoms, 1 k-point, bands at 3 k-points) on 16 vCPUs (AMD EPYC).", "r²SCAN single point with band energies, 3 runs (24 atoms): from 8 s (5 k-points, bands at 2 k-points) to 11 s (32 k-points, bands at 5 k-points) on 4 vCPUs (AMD EPYC), summing to 28 s.", "The learned potential PET-MAD, relaxations of the shaken end members, with the choice of their supercell (120 atoms): 85 s on 4 vCPUs (AMD EPYC).", "HSE06 single point with band energies, 4 runs (24 atoms, bands at 2 k-points): from 18 s (24 k-points) to 29 s (5 k-points) on 16 vCPUs (AMD EPYC), summing to 85 s.", "icet and the learned potential PET-MAD, search for a special quasirandom structure, and its relaxation to start DFT from (120 atoms): 64 s on 4 vCPUs (AMD EPYC).", "r²SCAN+SOC single point with band energies, 2 runs (24 atoms, 5 k-points, bands at 2 k-points): 16 to 21 s each on 4 vCPUs (AMD EPYC).", "HSE06 single point with unfolded bands (120 atoms, 1 k-point, bands at 2 k-points): 20 min on 16 vCPUs (AMD EPYC).", "Together these used 6.8 vCPU-hours.", "Its runs, timed or not, include those on its pure end members."]}}